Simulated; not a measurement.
{"formula": "TbPdSb", "space_group": "P6_3/mmc", "property": "Mössbauer parameters", "of": {"nucleus": "121Sb"}, "method": {"name": "r²SCAN", "program": "our DFT code", "known_error": "In our tests its isomer shifts missed 16 measured ones by 0.5 mm/s on average, and its quadrupole couplings missed 83 measured ones of various elements, three of them Sb's, by 10% in the median."}, "notes": ["The parameters are for atoms at rest. Velocities are for the γ ray of 37.13 keV. The coupling is eQVzz, for the ground level's tabulated quadrupole moment Q of −543 mb (Stone, IAEA, INDC(NDS)-0833, 2021).", "The isomer shift is against InSb, from the density at the nucleus by a straight line that is fitted to the measured shifts of 16 sites. In our tests that line put InSb itself at +0.47 mm/s, and not at zero. How well it ranks similar crystals hasn't been tested. Any hyperfine field from the 4f moments of Tb is left out.", "Spin–orbit coupling is left out, which can move the gradients at and beside Sb. In our tests it moved some heavy elements' by next to nothing, and Bi's in Bi₂Se₃ by over half.", "The remaining notes are on the crystal's structure and ground state.", "A real form can lie above another if it is made at high pressure or temperature. DFT can also misrank two forms, as r²SCAN puts rutile above anatase, and hcp Co above bcc.", "Tb is calculated as trivalent, with its 4f electrons held in the core, so their moment and levels are left out. Its PAW file is pslibrary's, regenerated with an added f projector that was set by agreement with VASP.", "The ground state's values with spin–orbit coupling are our DFT code's without it, plus the changes that VASP finds in r²SCAN, since our DFT code can't add it with our PAW files that hold 4f electrons in the core."], "structure": {"cell": {"a": 4.539, "c": 7.691}, "sites": [["Tb", "2a", 0, 0, 0], ["Pd", "2c", "1/3", "2/3", 0.25], ["Sb", "2d", "1/3", "2/3", 0.75]], "relaxed_in": "r²SCAN", "starting_structure": "a calculated one from the Materials Project"}, "values": {"sites": {"Sb": {"isomer_shift_mm_per_s": 2.39, "quadrupole_coupling_mm_per_s": 3.15, "Vzz_1e21_V_per_m2": -7.18, "asymmetry": 0, "Vzz_axis": "along c"}}}, "ground_state": {"method": "r²SCAN", "program": "our DFT code", "energy_above_hull_meV_per_atom": 118, "magnetic_order_without_4f_moments": "none"}, "notes_on_the_results": {"notes": ["By Löwdin's projections, Sb's valence shell holds 1.47 s and 3.88 p electrons, of which the p orbital along the axis of Vzz holds 1.37 electrons, and the two across it 1.25 each on average. These counts move charge from anions to cations, so they compare only between sites with like neighbours, and to about 0.03 electron. In our tests an imbalance of under 0.2 electron followed the gradient poorly. In a few test crystals an s electron was worth about −19 mm/s of shift, and a p electron +1.", "The remaining notes are on the crystal's structure and ground state.", "The crystal lies 118 meV per atom above another structure of this formula, one built by analogy with a form of TbPtSb, in space group F-43m."]}, "run_times": {"this_property": ["Our DFT code, r²SCAN single point with electric field gradients (6 atoms, 3,564 k-points): 10 s on 16 vCPUs (AMD EPYC).", "Our DFT code, r²SCAN single point with electric field gradients (6 atoms, 1,764 k-points): 19 s on 4 vCPUs (AMD EPYC).", "Our DFT code, r²SCAN single point (6 atoms, 847 k-points): 13 s on 4 vCPUs (AMD EPYC).", "Together these used 4.8 vCPU-minutes."]}}